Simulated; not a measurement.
{"formula": "Cs3Sc2NpSe6", "space_group": "C2/m", "property": "effective masses", "method": {"name": "r²SCAN+rVV10 without spin–orbit coupling or phonons, as the bare bands' conductivity masses, averaged over each edge's carriers at 300 K", "program": "The DFT code and BoltzTraP2 26.3.1"}, "notes": ["A carrier's mass is the harmonic mean over directions.", "The distance to the next band is the least at one k-point, among the states within 0.1 eV of the edge.", "The masses are averaged over magnetic domains.", "The moments are held in their order, which a real crystal may have lost at 300 K. Another order, even of nearly the same energy, can halve or double a heavy mass.", "In reality an actinide's 5f bands are much changed by spin–orbit coupling and by correlation, which are left out, so the figures for any edge that is made of them are only a rough guide.", "The remaining notes are on the crystal's structure and ground state.", "A partly filled 5f shell has several states in r²SCAN, and a calculation can end in one that is up to 0.1 eV per atom above the lowest, with another gap and another ranking of the magnetic orders.", "The ground state's moments on neptunium are the spins alone, without the orbital moments that spin–orbit coupling brings. The real moments on neptunium, and their order, may be quite different, or they may vanish.", "r²SCAN puts the filled 5f levels of neptunium too high and the empty ones too low, so the real gap may be much wider than r²SCAN's.", "With spin–orbit coupling a gap in r²SCAN+rVV10 is usually too narrow, so it needn't be nearer the real one than the gap without.", "r²SCAN+rVV10 can choose the wrong magnetic order, or give one to a crystal that really has none."], "caution": "Some of these results are doubtful; see the notes after them.", "values": {"electron_mass_mₑ": 0.58, "electron_masses_by_direction_mₑ": {"at 5° from the normal to the ab plane": 0.72, "across that direction": 0.53}, "electron_density_of_states_mass_mₑ": 1.3, "effective_density_of_conduction_states_at_300_K_per_cm3": 3.9e+19, "distance_to_the_next_conduction_band_of_its_spin_eV": 0.16, "hole_mass_mₑ": 5.5, "hole_masses_by_direction_mₑ": {"along b": 2.7, "at 8° from the normal to the bc plane": 7.5, "at 8° from c": 24}, "hole_density_of_states_mass_mₑ": 5.1, "effective_density_of_valence_states_at_300_K_per_cm3": 2.9e+20, "distance_to_the_next_valence_band_of_its_spin_eV": 0.02}, "structure": {"cell": {"a": 7.146, "b": 12.371, "c": 8.607, "beta": 106.05}, "sites": [["Cs", "2a", 0, 0, 0], ["Cs", "4g", 0, 0.3373, 0], ["Sc", "4h", 0, 0.1668, 0.5], ["Np", "2d", 0, 0.5, 0.5], ["Se", "4i", 0.2084, 0, 0.6804], ["Se", "8j", 0.2369, 0.3242, 0.6824]], "relaxed_in": "r²SCAN+rVV10", "starting_structure": "a calculated one from the Alexandria database"}, "ground_state": {"method": "r²SCAN+rVV10", "program": "dft", "energy_above_hull_meV_per_atom": 14, "magnetic_order": "antiferromagnetic"}, "notes_on_the_results": {"notes": ["The gap of these bands, 0.81 eV, is well under HSE06's, 1.71, so their edges may be other states than the real ones, or have other shapes.", "The magnetic cell is twice as large as the crystal's primitive cell. That folds the bands, so the next band can be the same one, brought from another wavevector.", "The remaining notes are on the crystal's structure and ground state.", "The ground state's band edges weren't searched for again with spin–orbit coupling, so its gap with that may be too wide."], "on_the_method": {"known_error": "We have no test on magnets or on bands as narrow as its holes', whose masses depend strongly on the functional, and whose real carriers often hop as small polarons."}}, "run_times": {"this_property": ["r²SCAN+rVV10 single point with band energies, 6 runs (24 atoms, 64 k-points, spin-polarised): from 27 min (bands at 264 k-points) to 38 min (bands at 320 k-points) on 16 vCPUs (Intel Xeon), summing to 3.2 h.", "BoltzTraP2, band interpolation and Boltzmann transport (24 atoms, 16 bands, 591 irreducible k-points): 30 s on 4 vCPUs (Intel Xeon).", "Together these used 50 vCPU-hours."]}}